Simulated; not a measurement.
{"material": "amorphous Ta₆₁Zr₂₆N₁₃", "nominal_atomic_percent": {"N": 13.0, "Ta": 61.0, "Zr": 26.0}, "how_its_cells_were_made": "The learned potential PET-MAD-S 1.6 cooled 6 melts of about 100 atoms (starting temperature 4400 to 4500 K) at 99 to 300 K/ps, with its pressure corrected to DFT's, to 45% of their starting temperature, and then to 300 K in a few ps. VASP, in r²SCAN at one k-point, without spin, then relaxed each glass's atoms and volume at 0 K. Springs keep nitrogen atoms from pairing while a cell is hot, so a real melt might lose that nitrogen as gas. So fast a quench leaves more disorder than a real glass has, and the composition may really crystallise or unmix.", "cell": "Number 2 of 6. One cell's values scatter about the glass's.", "atoms_in_the_cell": {"N": 13, "Ta": 61, "Zr": 26}, "structure": {"method": "A learned potential's quench, relaxed in r²SCAN by VASP.", "cubic_cell_side_angstrom": 12.168, "positions_angstrom": {"N": [[3.38, 10.31, 11.17], [4.89, 5.77, 2.38], [8.01, 8.2, 4.57], [1.01, 3.91, 0.4], [1.88, 8.43, 3.79], [8.23, 7.76, 0.69], [6.8, 0.11, 4.52], [4.94, 9.01, 2.46], [3.64, 0.43, 6.79], [2.07, 8.77, 6.82], [10.3, 9.95, 1.49], [6.24, 6.11, 5.34], [7.88, 9.39, 7.35]], "Ta": [[1.84, 4.55, 4.66], [10.74, 6.08, 9.16], [1.88, 0.26, 5.54], [10.81, 10.53, 9.89], [0.86, 11.99, 2.86], [11.5, 5.21, 11.51], [7.55, 2.09, 8.78], [12.06, 4.03, 2.13], [10.9, 4.86, 4.54], [1.47, 6.15, 9.59], [9.32, 3.79, 0.76], [2.8, 4.42, 7.67], [10.28, 1.05, 8.64], [3.53, 0.4, 10.88], [5.3, 0.27, 8.19], [4.7, 2.57, 0.16], [4.88, 2.88, 9.28], [11.88, 2.11, 4.08], [4.96, 11.83, 5.34], [0.55, 6.66, 3.59], [7.55, 7.46, 6.51], [11.57, 2.5, 11.61], [4.73, 10.01, 0.6], [0.68, 0.64, 10.29], [7.4, 1.71, 1.37], [8.65, 0.59, 3.69], [2.55, 1.4, 8.33], [6.31, 0.41, 11.12], [0.43, 5.6, 6.78], [3.0, 10.5, 7.29], [5.97, 2.07, 3.8], [7.06, 3.43, 11.22], [4.73, 5.0, 4.33], [11.52, 11.38, 0.32], [4.91, 10.18, 9.76], [4.33, 2.48, 6.21], [7.54, 5.27, 8.72], [1.3, 6.29, 0.67], [0.09, 8.11, 11.16], [7.5, 1.0, 6.33], [9.55, 3.69, 9.99], [0.68, 2.6, 6.51], [8.92, 3.24, 3.53], [4.25, 0.38, 1.71], [1.72, 10.33, 9.89], [5.63, 9.39, 7.22], [10.13, 7.9, 4.64], [10.51, 1.4, 1.78], [7.25, 9.4, 11.54], [5.22, 5.91, 7.32], [8.68, 11.39, 0.88], [10.58, 0.52, 5.89], [6.04, 7.61, 9.64], [2.03, 10.77, 0.58], [6.35, 4.3, 1.81], [3.42, 7.82, 8.37], [0.28, 11.7, 7.77], [9.87, 8.85, 12.01], [9.93, 6.35, 6.77], [9.1, 1.15, 11.22], [0.08, 3.58, 8.93]], "Zr": [[2.94, 2.14, 3.62], [8.35, 8.9, 2.51], [7.82, 11.12, 8.82], [3.32, 7.42, 2.4], [2.27, 3.51, 10.8], [6.07, 7.22, 1.15], [1.67, 1.64, 0.93], [0.67, 9.62, 5.23], [2.85, 7.29, 5.52], [6.3, 11.06, 2.7], [7.13, 4.02, 6.05], [10.57, 10.79, 3.49], [5.71, 8.22, 4.34], [0.32, 8.41, 8.05], [7.88, 6.0, 3.83], [8.28, 6.19, 11.39], [3.21, 10.25, 3.44], [10.12, 10.01, 7.02], [0.3, 8.94, 2.01], [8.84, 8.26, 9.1], [4.71, 5.34, 10.76], [10.28, 6.43, 1.89], [7.79, 10.33, 5.34], [3.12, 4.48, 1.66], [3.23, 8.01, 11.3], [9.95, 3.41, 6.94]]}}, "density": {"method": "The volume that VASP's r²SCAN gave after the learned potential's quench.", "known_error": "Against 31 measured amorphous metals it was 3% high on average, and its root-mean-square error in a change was 9%.", "g_per_cm3": 12.5}, "resistivity": {"method": "Calculated by the Kubo–Greenwood formula, in r²SCAN without spin, by our plane-wave PAW DFT code, at 500 eV on a shifted 3×3×3 mesh. The formula's delta function is broadened to a half-width of 0.1 eV at 1/e of its height. The conductivity is averaged over the axes. The structure is VASP's relaxed one, with no thermal motion, so the temperature enters only by the Fermi function. Spin–orbit coupling, localisation beyond the cell, and a real sample's impurities, voids and surfaces are left out.", "known_error": "It narrowly missed our bar on 93 measured amorphous metals with under 40% of Mn, Fe and Co. It was about 10% low on average, and the root-mean-square error of the logarithm was 26% (32% among films), against 53% for one constant. By a split made afterwards, the 71 that are based on transition metals give 21% against 28%, with 83% of clearly different pairs in the right order, where our bar is 85%. All ten that measure over 300 µΩ cm came out at 0.4 to 0.7 of that. Only one of the 93 held nitrogen, and none was a boride or phosphide of an early transition metal.", "at_300_k_microohm_cm": 170.0, "at_other_broadenings_microohm_cm": {"0.05 eV": 177.0, "0.2 eV": 167.0, "0.4 eV": 159.0}, "notes_on_the_results": {"cautions": ["Among the checked alloys that were calculated at 100 to 200 µΩ cm, one constant did as well as this method (22%), so a small difference from another such alloy may not be real."]}}, "density_of_states": {"method": "Our sums over the same levels, in r²SCAN without spin, by our plane-wave PAW DFT code, each broadened by exp(−x²/s²) with s = 0.15 eV, and counting both spins.", "known_error": "It wasn't checked against measurements. A measured Sommerfeld coefficient is larger than the bare one, by the electrons' coupling to vibrations and spins.", "at_the_fermi_level_per_ev_and_atom": 0.75}, "run_times": ["r²SCAN ground state and Kubo–Greenwood sums in our DFT code (100 atoms): 340 s on 16 vCPUs (AMD EPYC)."]}